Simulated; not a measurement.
{"series": "Au adatoms on faces of Au", "what_changes": "the face", "about": "These values are gathered from the members' own records, and the series may have further members that aren't given here. A pair of members is compared in the methods that have both. The methods disagree on it if two put it in opposite orders, each by more than any stated margin, and it's otherwise too close to tell if one is within that margin. Signs are counted likewise. A percentage is null where the mean size is within the margin. Agreement between methods doesn't show that they're right.", "quantities": [{"quantity": "barrier for hopping, in the easiest direction, in eV", "methods_and_checks": ["Plane-wave PAW in the DFT code. Sites and paths were searched on a learned potential that was corrected to each member's first method, and were converged in every semilocal one, while any hybrid's values are single points. A barrier for hopping is the highest saddle on the lowest route that was found from the adatom's lowest site to a copy of it, less that site's energy. On flat faces, mostly of metals, r²SCAN+rVV10's barriers have a median error of 26% against 87 measurements, which misses our mark of 20%."], "members": [{"member": "Au(100)", "r²SCAN+rVV10": 0.714, "PBEsol": 0.744, "RPBE": 0.525}, {"member": "Au(111)", "r²SCAN+rVV10": 0.131, "PBEsol": 0.142, "RPBE": 0.117}], "agreement": {"margin": 0.02, "all methods": {"on_each_member's_sign": {"agree": 2, "disagree": 0}, "on_each_pair's_order": {"agree": 1, "disagree": 0}}, "PBEsol against r²SCAN+rVV10": {"on_each_member's_sign": {"agree": 2, "disagree": 0}, "on_each_pair's_order": {"agree": 1, "disagree": 0}, "mean_difference": 0.0205, "mean_absolute_difference_as_percent_of_the_mean_size": 4.9, "mean_absolute_difference_in_changes_between_members_as_percent_of_their_mean_size": 3.3}, "RPBE against r²SCAN+rVV10": {"on_each_member's_sign": {"agree": 2, "disagree": 0}, "on_each_pair's_order": {"agree": 1, "disagree": 0}, "mean_difference": -0.101, "mean_absolute_difference_as_percent_of_the_mean_size": 24.0, "mean_absolute_difference_in_changes_between_members_as_percent_of_their_mean_size": 30.0}}}, {"quantity": "adsorption energy, in eV", "methods_and_checks": ["Plane-wave PAW in the DFT code. Sites and paths were searched on a learned potential that was corrected to each member's first method, and were converged in every semilocal one, while any hybrid's values are single points. An adsorption energy is from the clean slab and the free atom, and is negative where the atom binds. Against 26 measured adsorption energies of metal atoms, nearly all on metals, r²SCAN+rVV10's median error is 26% (0.53 eV; always guessing the measured median gives 15%), and it binds too strongly in 21. That misses our mark of 10%."], "members": [{"member": "Au(100)", "r²SCAN+rVV10": -3.439, "PBEsol": -3.361, "RPBE": -2.295}, {"member": "Au(111)", "r²SCAN+rVV10": -2.966, "PBEsol": -2.894, "RPBE": -1.977}], "agreement": {"margin": 0.02, "all methods": {"on_each_member's_sign": {"agree": 2, "disagree": 0}, "on_each_pair's_order": {"agree": 1, "disagree": 0}}, "PBEsol against r²SCAN+rVV10": {"on_each_member's_sign": {"agree": 2, "disagree": 0}, "on_each_pair's_order": {"agree": 1, "disagree": 0}, "mean_difference": 0.075, "mean_absolute_difference_as_percent_of_the_mean_size": 2.3, "mean_absolute_difference_in_changes_between_members_as_percent_of_their_mean_size": 1.3}, "RPBE against r²SCAN+rVV10": {"on_each_member's_sign": {"agree": 2, "disagree": 0}, "on_each_pair's_order": {"agree": 1, "disagree": 0}, "mean_difference": 1.07, "mean_absolute_difference_as_percent_of_the_mean_size": 33.3, "mean_absolute_difference_in_changes_between_members_as_percent_of_their_mean_size": 32.8}}}]}